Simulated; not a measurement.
{"formula": "BaGeO3", "space_group": "P2_12_12_1", "property": "band gap's change with temperature", "method": {"name": "the non-adiabatic theory of Allen, Heine and Cardona, with r²SCAN's electrons and harmonic phonons from displaced atoms in a supercell, and a learned potential's thermal expansion", "program": "VASP 6.6.1, with our DFT code for the Born charges, the electronic permittivity and the expansion's effect on the gap; UPET 0.3.1 for the learned potentials; phonopy 4.13.0 to test the phonons; and our own scripts for the force constants, the longest polar waves, Fröhlich's estimate and the expansion", "known_error": "In our tests on tetrahedral group IV, III–V and II–VI semiconductors, 12 slopes near 300 K were typically 12% off measurement, mostly too gentle, and 15 zero-point shifts 40% off (most against the values in Miglio et al., arXiv:2011.12765), mostly too large in size, but other crystals may err far more: in LiH the method missed nearly all of the gap's measured fall from 0 to 300 K."}, "notes": ["Each shift, and each change of the cell, is from the static crystal, whose atoms are at rest. A band edge's shift is positive upward in energy. The edges' wave vectors are the ground state's, and a real or warm crystal may order its valleys otherwise. Excitons, spin–orbit coupling and the phonons' anharmonicity are left out.", "The thermal expansion is by the quasi-harmonic approximation to first order, in the learned potential PET-OMAD, on a structure that the potential relaxed and DFT didn't. Its strains are put on the cell that is given, and DFT gives their effect on the gap.", "Such potentials' expansions are typically 10 to 20% off measurement, and sometimes far more, and they often err on which axis expands more.", "The phonons were calculated in one supercell, of 80 atoms and with one wave vector for its electrons, and interpolated to a mesh of 16×14×8, with a correction for longer polar waves.", "A broadening of the levels by 20 meV leaves the polar phonons' part of the slope unsure by about 20%, and usually too steep.", "The interpolation has the atoms' dipoles but not their quadrupoles, which overstates the piezoelectric coupling to sound, and can steepen the gap's fall by a few hundredths of a meV/K.", "Fröhlich's binding, αħω, is what the field of the polar phonons alone would give a carrier at its band edge, and is only for comparison. Its mass is the square of the mean of √m over directions and over the edge's bands, a polar phonon's energy from the edge.", "A band edge's k is in the reciprocal vectors of the cell that is given.", "The gap at 300 K is the ground state's gap plus the shift, so it has that gap's error.", "The remaining notes are on the crystal's structure and ground state.", "A real form can lie above another if it is made at high pressure or temperature. DFT can also misrank two forms, as r²SCAN puts rutile above anatase, and hcp Co above bcc.", "The gap in r²SCAN is typically 20 to 30% too narrow, by our tests."], "caution": "Some of these results are doubtful; see the notes after them.", "values": {"slope_at_300_K_meV_per_K": -1.57, "zero_point_shift_meV": -581, "shift_at_300_K_meV": -892, "change_from_0_to_300_K_meV": -311, "band_gap_at_300_K_in_r²SCAN_eV": 3.49, "by_vibrations_at_a_fixed_lattice": {"slope_at_300_K_meV_per_K": -1.44, "zero_point_shift_meV": -561, "shift_at_300_K_meV": -843}, "by_thermal_expansion": {"slope_at_300_K_meV_per_K": -0.14, "zero_point_shift_meV": -20, "shift_at_300_K_meV": -50}, "valence_edge_at_a_fixed_lattice": {"at": "the zone-boundary point k = (0.5, 0, 0.5)", "slope_at_300_K_meV_per_K": 0.91, "zero_point_shift_meV": 363, "shift_at_300_K_meV": 546}, "conduction_edge_at_a_fixed_lattice": {"at": "Γ", "slope_at_300_K_meV_per_K": -0.52, "zero_point_shift_meV": -198, "shift_at_300_K_meV": -296}, "frohlich_coupling": {"hole": 11, "electron": 3.0}, "frohlich_binding_meV": {"hole": 457, "electron": 122}, "frohlich_mass_m_e": {"hole": 6.0, "electron": 0.43}, "mean_electronic_permittivity": 3.1, "mean_static_permittivity": 11.1, "mean_polar_phonon_meV": 41, "mean_phonon_meV": 41, "rms_displacement_along_one_axis_pm": {"O": {"0 K": 6.5, "300 K": 12.1}, "Ge": {"0 K": 3.9, "300 K": 8.9}, "Ba": {"0 K": 4.0, "300 K": 10.5}}, "volume_change_in_a_learned_potential_percent": {"0 K": 0.68, "300 K": 1.69}, "axes_change_at_300_K_in_a_learned_potential_percent": {"a": 0.6, "b": 0.47, "c": 0.62}}, "structure": {"cell": {"a": 4.625, "b": 5.735, "c": 12.875}, "sites": [["Ba", "4a", 0.2237, 0.1828, 0.3606], ["Ge", "4a", 0.1742, 0.8074, 0.5762], ["O", "4a", 0.2099, 0.2865, 0.9492], ["O", "4a", 0.2368, 0.1026, 0.5884], ["O", "4a", 0.2443, 0.6156, 0.6757]], "relaxed_in": "r²SCAN", "starting_structure": "a calculated one from the Materials Project"}, "ground_state": {"method": "r²SCAN", "program": "our DFT code", "energy_above_hull_meV_per_atom": 15, "band_gap_eV": 4.38, "magnetic_order": "none"}, "notes_on_the_results": {"notes": ["A second learned potential, PET-MAD, gives its own expansion, likewise of a structure that it relaxed, which moves the gap by −21 meV at 0 K and −51 meV at 300 K, with a slope of −0.138 meV/K.", "Halving that mesh moves the shifts at 0 and 300 K by 31 and 14 meV, and the slope by 0.08 meV/K.", "A hole couples so strongly that it may well trap itself, which this theory leaves out.", "In VASP's runs for the vibrations, the gap between the wave vectors of the ground state's edges is 4.32 eV before any shift.", "The remaining notes are on the crystal's structure and ground state.", "The crystal lies 15 meV per atom above another structure of this formula, one from OQMD in space group C2/c."]}, "run_times": {"this_property": ["Our DFT code, r²SCAN single point, 8 runs (20 atoms): from 19 s (24 k-points) to 45 s (120 k-points) on 4 vCPUs, summing to 5.1 min.", "Our DFT code, r²SCAN DFPT permittivity and Born charges with their ground state (20 atoms, 24 k-points, further k-points of its own for the field's response): 22 s on 16 vCPUs (AMD EPYC).", "The learned potential PET-OMAD, relaxation, and quasi-harmonic phonons in supercells (20-atom unit cell): 3.1 min on 4 vCPUs (Intel Xeon).", "Our DFT code, r²SCAN single point with band energies, 7 runs (20 atoms, 24 k-points): from 12 s (bands at 36 k-points) to 22 s (bands at 39 k-points) on 16 vCPUs (AMD EPYC), summing to 1.9 min.", "Our DFT code, r²SCAN single point with band energies, 3 runs (20 atoms, 24 k-points): from 21 s (bands at 8 k-points) to 29 s (bands at 12 k-points) on 4 vCPUs (AMD EPYC), summing to 77 s.", "The learned potential PET-MAD, relaxation, and quasi-harmonic phonons in supercells (20-atom unit cell): 4.7 min on 4 vCPUs (Intel Xeon)."]}}